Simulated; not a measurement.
{"material": "amorphous Fe₅₁Co₃₅Ta₁₄", "nominal_atomic_percent": {"Co": 35.0, "Fe": 51.0, "Ta": 14.0}, "how_its_cells_were_made": "The learned potential PET-OMat-S 1.0 cooled 4 melts of about 100 atoms (starting temperature 1700 to 1900 K) at 14 to 120 K/ps, with its pressure corrected to DFT's, to 45% of their starting temperature, and then to 300 K in a few ps. VASP, in r²SCAN at one k-point, with collinear spin from a ferromagnetic start, then relaxed each glass's atoms and volume at 0 K. So fast a quench leaves more disorder than a real glass has, and the composition may really crystallise or unmix.", "cell": "Number 2 of 4. One cell's values scatter about the glass's.", "atoms_in_the_cell": {"Co": 36, "Fe": 52, "Ta": 14}, "structure": {"method": "A learned potential's quench, relaxed in r²SCAN by VASP.", "cubic_cell_side_angstrom": 10.824, "positions_angstrom": {"Co": [[10.05, 6.89, 2.83], [7.91, 4.85, 8.64], [3.85, 10.3, 0.09], [9.23, 1.62, 5.32], [10.73, 1.19, 7.7], [8.91, 8.73, 3.34], [6.92, 4.57, 3.67], [6.5, 8.39, 3.54], [4.44, 6.29, 10.33], [7.45, 7.11, 7.62], [7.63, 2.78, 9.94], [6.1, 10.35, 10.78], [7.5, 10.67, 3.78], [0.19, 8.53, 1.33], [9.1, 7.62, 0.4], [4.45, 0.33, 6.62], [5.9, 4.4, 10.14], [8.29, 4.87, 0.18], [9.03, 4.03, 4.98], [2.81, 1.59, 10.71], [5.5, 6.36, 3.6], [6.91, 3.0, 5.37], [3.49, 4.02, 9.38], [1.3, 5.61, 6.23], [10.82, 3.12, 2.91], [5.46, 5.67, 8.1], [3.95, 3.84, 0.81], [9.58, 2.69, 0.82], [6.65, 3.23, 1.46], [9.34, 8.36, 7.22], [7.68, 8.73, 5.52], [3.58, 9.03, 7.2], [8.49, 2.57, 7.39], [2.67, 10.13, 4.99], [2.65, 8.08, 1.03], [7.67, 6.82, 2.08]], "Fe": [[1.59, 2.64, 8.63], [3.17, 5.7, 4.44], [9.93, 3.47, 9.26], [9.54, 0.34, 2.83], [8.81, 10.73, 7.34], [10.56, 9.6, 9.12], [6.89, 0.76, 5.96], [1.51, 10.03, 0.01], [6.0, 5.42, 1.41], [3.76, 6.12, 2.0], [4.97, 4.84, 5.75], [3.73, 1.24, 4.11], [2.33, 1.53, 6.47], [3.91, 8.21, 3.43], [0.12, 5.22, 4.2], [10.46, 7.56, 5.28], [4.65, 2.48, 5.76], [3.24, 6.47, 7.9], [2.27, 3.43, 4.71], [7.3, 5.1, 6.37], [0.77, 7.55, 10.12], [2.31, 5.74, 0.1], [1.94, 4.57, 2.46], [9.47, 6.59, 9.16], [4.75, 10.36, 8.83], [0.34, 1.24, 10.09], [6.75, 0.8, 8.58], [0.66, 0.98, 1.62], [8.94, 0.95, 9.5], [0.82, 7.59, 7.72], [5.31, 2.04, 10.24], [9.76, 10.33, 0.51], [2.47, 2.32, 2.31], [9.53, 10.14, 5.16], [6.38, 9.54, 7.23], [3.02, 4.03, 7.04], [1.3, 3.37, 0.27], [3.02, 8.41, 9.48], [4.7, 1.56, 1.64], [7.71, 9.22, 1.47], [5.51, 10.3, 2.43], [8.23, 6.52, 4.6], [6.11, 1.69, 3.61], [1.58, 6.9, 2.82], [5.25, 9.88, 4.82], [2.17, 0.05, 8.62], [6.99, 6.65, 10.16], [5.36, 7.96, 8.79], [8.86, 4.73, 2.5], [9.68, 5.73, 6.8], [3.89, 1.84, 8.3], [8.39, 2.43, 3.21]], "Ta": [[0.79, 9.9, 6.61], [5.99, 3.2, 7.82], [2.36, 7.71, 5.5], [10.68, 5.46, 0.85], [0.89, 1.14, 4.36], [5.23, 8.16, 0.97], [7.83, 9.16, 9.48], [1.01, 5.17, 8.76], [0.7, 9.25, 3.62], [7.51, 0.98, 1.14], [4.55, 3.78, 3.28], [0.21, 3.35, 6.41], [5.36, 7.37, 5.99], [2.87, 10.46, 2.34]]}}, "density": {"method": "The volume that VASP's r²SCAN gave after the learned potential's quench.", "known_error": "Against 31 measured amorphous metals it was 3% high on average, and its root-mean-square error in a change was 9%.", "g_per_cm3": 9.9}}